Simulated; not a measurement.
{"formula": "Mg7Ag", "space_group": "Fm-3m", "property": "Bader charges", "method": {"name": "r²SCAN, with Bader's analysis of the density", "program": "our DFT code", "known_error": "In our tests on over 100 crystals, our DFT code's and VASP's mean charges of an element differed by 0.01 e in the median, and by about 0.3 e at most, in perchlorates, where our DFT code's match a calculation with all the electrons."}, "notes": ["Sites are numbered by element in the order of the structure's list, and are given only where an element's atoms differ by 0.05 e or more.", "A Bader charge is not an oxidation state: in a salt it's usually smaller, and in an alloy it also counts how the atoms share the space.", "Our own script averages the atoms' charges, and gives any maximum of the density on a bond between two like atoms of a non-metal or metalloid to those atoms.", "Electrons between the atoms, as in an electride, count as an atom's unless the density has a maximum there."], "caution": "The crystal's structure or ground state is in some doubt; see the notes after the results.", "values": {"mean_charges_e": {"Mg": 0.34, "Ag": -2.38}, "charges_of_unlike_sites_e": {"Mg1": -3.24, "Mg2": 0.94}, "mean_basin_volumes_Å3": {"Mg": 18.3, "Ag": 42.1}}, "structure": {"cell": {"a": 8.802}, "sites": [["Mg", "4a", 0, 0, 0], ["Mg", "24d", 0, 0.25, 0.25], ["Ag", "4b", 0.5, 0.5, 0.5]], "relaxed_in": "r²SCAN", "starting_structure": "a calculated one from the Alexandria database"}, "ground_state": {"method": "r²SCAN", "program": "our DFT code", "energy_above_hull_meV_per_atom": 62, "magnetic_order": "none"}, "notes_on_the_results": {"notes": ["The remaining notes are on the crystal's structure and ground state.", "Another structure of this formula, one from Alexandria in space group I4/mmm, lies 14 meV per atom below the crystal."]}, "run_times": {"this_property": ["Our DFT code, r²SCAN single point with Bader charges (8 atoms, 8×8×8 k-mesh): 14 s on 4 vCPUs (AMD EPYC)."]}}